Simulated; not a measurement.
{"formula": "BaYBSe4", "space_group": "P2_1/m", "property": "band gap", "method": {"name": "HSE06, without phonons or spin–orbit coupling, but for the values that name the coupling", "program": "dft", "known_error": "In our tests on 150 semiconductors to which it gave 1 to 4 eV, HSE06 missed the measured gap by 0.3 eV on average, and was up to about 1 eV too narrow in ionic ones."}, "notes": ["HSE06's band edges were sought on its k-mesh, at points where the ground state's bands lie at or near their edges, and where its own levels pointed to a narrower gap. So a place that symmetry doesn't fix is usually taken from those bands, and is only rough.", "In our tests on 16 gaps under 4 eV, HSE06 with the coupling was 0.2 eV narrower than measured on average, and it can be 1 eV narrower in an ionic crystal.", "Coordinates of k are in the reciprocal axes of the conventional cell."], "values": {"band_gap_eV": 2.12, "gap_type": "indirect", "valence_top_at": "Γ", "conduction_bottom_at": "zone-boundary point k = (0.5, 0, 0)", "least_direct_gap_eV": 2.43, "least_direct_gap_at": "near k = (0.36, 0, −0.05)", "band_gap_with_spin_orbit_eV": 2.07}, "structure": {"cell": {"a": 6.417, "b": 6.679, "c": 8.591, "beta": 108.42}, "sites": [["Ba", "2e", 0.2257, 0.25, 0.4299], ["Y", "2e", 0.2665, 0.25, 0.9454], ["B", "2e", 0.7088, 0.25, 0.8159], ["Se", "2e", 0.8938, 0.25, 0.6529], ["Se", "2e", 0.8988, 0.25, 0.061], ["Se", "4f", 0.4964, 0.5043, 0.2262]], "relaxed_in": "r²SCAN+rVV10", "starting_structure": "a calculated one from the Alexandria database"}, "ground_state": {"method": "r²SCAN+rVV10", "program": "dft", "energy_above_hull_meV_per_atom": 39, "band_gap_eV": 1.7, "magnetic_order": "none"}, "notes_on_the_results": {"notes": ["The gap with spin–orbit coupling is HSE06's, less the 0.05 eV that the coupling takes from the gap in r²SCAN on this structure."]}, "run_times": {"this_property": ["HSE06 single point with band energies (14 atoms, 24 k-points, bands at 3 k-points): 23 s on 16 vCPUs (AMD EPYC).", "r²SCAN single point (14 atoms, 24 k-points): 10 s on 4 vCPUs (AMD EPYC).", "r²SCAN single point (14 atoms, 120 k-points): 13 s on 16 vCPUs (AMD EPYC).", "r²SCAN single point with band energies (14 atoms, 24 k-points, bands at 87 k-points): 15 s on 16 vCPUs (AMD EPYC).", "r²SCAN single point with band energies, 2 runs (14 atoms, 24 k-points): 13 s (bands at 11 k-points) and 19 s (bands at 32 k-points) on 4 vCPUs (AMD EPYC).", "r²SCAN+SOC single point with band energies (14 atoms, 24 k-points, with a search for the band edges over many further k-points): 15 s on 16 vCPUs (AMD EPYC).", "Together these used 20 vCPU-minutes.", "Of these, the runs added for a study of the band edges with spin–orbit coupling (methods run: r²SCAN, r²SCAN+SOC) used 14 vCPU-minutes.", "A calculation may also rest on runs that weren't added for it."]}}